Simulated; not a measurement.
{"material": "amorphous SiO₂/largely crystalline HfO₂ with an oxide layer of 75% Ge and 25% Ce", "family": "dipole layers between amorphous silica and largely crystalline hafnia", "design": {"dopant": "Ge", "codopant": "Ce", "share": 25}, "added_cations_1e14_per_cm2": {"Ce": 1.81, "Ge": 5.44}, "method": "Learned potentials made this structure. NEP89 quenched the two films, and PET-MAD relaxed them, and then, with every mass set to 25 u, melted the middle of the stack at 5000 K, held it at 3200 K for 4.5 ps, cooled it to 1400 K in 9 ps and then to 100 K, and relaxed it. r²SCAN at 500 eV (PAW, Γ point, dipole correction) then relaxed it for up to 12 steps, towards 0.12 eV/Å. Atoms tagged 0 stayed where the potentials put them, and those tagged 2 moved as one body. The undoped stacks' and crystalline oxides' values were calculated beforehand in the DFT code, with the same PAW files. A threshold shift is the vacuum step of a blank, which is the same stack with a layer of HfO₂, less this stack's.", "check_against_measurements": "This method missed its check: for six elements, differences between mean shifts were 0.32 V off, where 0.25 was allowed and predicting no change gives 0.44. That supports a large change's direction, and not its size. The other quantities are unchecked. No measured shift was compared for Ce. No measured shift was compared for Ge.", "limits": "There is no silicon channel, gate metal or fixed charge, and the layer was put at the interface by hand. The potentials have no explicit long-range electrostatics. PET-MAD's energies favour large dipoles more than r²SCAN's do, so it probably exaggerates differences between layers. The slab's free faces can set its gap. The melt's height is fixed by an assumed volume for each oxide, which the added thickness mostly repeats.", "note": "This is one small glass. Its step scatters from glass to glass by 0.6 to 1.2 V, depending on the layer, so only the mean of many is a prediction. A state's shares are as the DFT code divides it among the atoms, and another division would give other shares.", "zero_of_the_shifts": "The blank only adds HfO₂ to HfO₂, which should shift nothing, yet its vacuum step lies 0.26 ± 0.05 V from that of the stack with no layer, for an unknown cause. So the zero of these shifts is unsure by about that much, and those from the blank were mostly more negative than the measured ones.", "threshold_shift_of_all_cells_V": {"mean": -0.281, "standard_error": 0.07, "cells": 121, "mean_from_the_stack_with_no_layer": -0.006}, "r2SCAN": {"vacuum_step_hafnia_less_silica_eV": -0.027, "slab_gap_eV": 0.375, "highest_filled_state_shares": {"O": 0.95, "Si": 0.0, "Hf": 0.05, "Ge": 0.0, "Ce": 0.0}, "lowest_empty_state_shares": {"O": 0.03, "Si": 0.0, "Hf": 0.0, "Ge": 0.0, "Ce": 0.96}, "threshold_shift_V": -1.561, "largest_force_left_eV_per_angstrom": 0.115, "dopants": {"Ce": {"effective_coordination_number": 3.13, "oxygen_bond_angstrom": 2.099, "share_of_its_oxygens_on_Si": 0.25, "share_of_its_oxygens_on_Hf": 0.38}, "Ge": {"effective_coordination_number": 3.96, "oxygen_bond_angstrom": 1.752, "share_of_its_oxygens_on_Si": 0.29, "share_of_its_oxygens_on_Hf": 0.48}}, "Si_O_Si_bridges": 45, "oxygens_on_one_Si": 7, "O_O_bonds": 0}, "structure_from_the_learned_potentials": {"cell_angstrom": [10.5, 10.5, 29.0], "elements": "O Si O O Si O O O O O O O Si Si O O Si Si O O Si O O O O O O Si Si O Si Si O Si Si Si O Si O O O Si Si O O O O O Si Si O O Si Si O O O O O O Si O O O O Si O O O O Si O O O O Hf O O Hf O O O O O O O Hf O O O O O O Hf O O O O Hf O O O Hf Hf O O Hf Hf O O O O O O O O Hf O Hf O Hf Hf O Hf O Hf O Hf O Hf Hf O Hf O O Hf O Hf Hf O O Hf O Hf O O Ge O O Ce Ge O O O O O Ge O O O O Ge O Ge O Ce O Ge", "tags": "111010100010011100000100100111111011000101011111000100100001010010110010122222112211112221212122112212111122211111121222122221212111212122211211111111111111111111111111", "positions_angstrom": [[1.742, 3.517, 9.704], [1.583, 8.34, 11.676], [0.112, 1.416, 9.907], [10.174, 3.996, 5.13], [4.72, 1.655, 10.991], [6.128, 1.006, 5.608], [6.067, 1.203, 10.29], [4.032, 7.667, 8.232], [0.287, 7.834, 7.446], [8.171, 8.088, 7.796], [4.237, 0.461, 11.991], [9.475, 1.37, 5.522], [5.433, 10.312, 6.503], [3.282, 3.71, 9.37], [5.734, 8.111, 12.028], [9.646, 9.213, 9.744], [9.619, 8.668, 8.196], [2.504, 10.096, 6.764], [2.319, 4.42, 5.509], [2.261, 8.677, 5.962], [0.765, 8.012, 5.902], [6.892, 7.062, 9.838], [1.303, 0.606, 6.391], [10.314, 9.224, 5.291], [8.21, 7.042, 12.065], [5.412, 8.695, 6.185], [7.575, 3.194, 5.432], [0.794, 2.447, 13.472], [4.452, 9.209, 12.051], [3.95, 4.729, 10.467], [6.712, 6.961, 11.438], [9.343, 0.37, 9.979], [9.878, 4.034, 9.77], [4.936, 7.294, 6.928], [4.827, 4.503, 11.827], [0.405, 2.946, 10.392], [6.409, 2.52, 7.735], [6.594, 1.3, 8.796], [6.242, 6.45, 7.375], [3.867, 2.217, 9.718], [8.523, 5.543, 8.354], [10.048, 10.344, 12.658], [10.264, 0.127, 6.175], [8.17, 1.072, 9.133], [0.411, 3.065, 12.004], [4.854, 9.596, 13.76], [6.112, 5.474, 11.745], [6.636, 5.346, 14.804], [9.132, 2.937, 5.839], [0.816, 5.0, 5.763], [6.099, 10.469, 7.986], [1.971, 7.95, 10.142], [6.217, 2.586, 6.11], [9.75, 4.507, 8.228], [2.986, 8.463, 12.53], [9.269, 3.171, 7.443], [0.504, 5.069, 7.361], [4.152, 6.164, 6.051], [0.719, 6.55, 5.198], [4.223, 9.168, 10.377], [3.755, 4.588, 6.282], [4.101, 4.771, 13.248], [2.544, 9.824, 8.356], [3.454, 4.271, 7.845], [0.849, 9.772, 11.838], [7.463, 6.754, 8.368], [6.642, 7.995, 15.589], [8.959, 0.337, 11.573], [3.888, 0.28, 6.362], [4.923, 3.544, 5.783], [3.211, 8.634, 9.263], [9.679, 10.195, 7.638], [1.675, 8.344, 19.598], [2.777, 2.478, 21.85], [0.052, 2.469, 22.044], [4.182, 7.719, 22.34], [2.81, 0.721, 23.8], [8.061, 0.721, 23.801], [7.865, 6.19, 16.155], [9.804, 0.731, 20.309], [0.045, 5.966, 22.049], [8.055, 4.22, 23.815], [9.462, 4.245, 20.158], [6.062, 0.159, 16.146], [3.715, 8.882, 16.16], [1.392, 1.952, 19.361], [9.428, 4.216, 22.34], [2.806, 4.218, 23.81], [0.371, 0.714, 23.859], [0.295, 5.738, 18.445], [2.769, 5.964, 21.852], [2.752, 1.242, 16.152], [8.019, 5.964, 21.854], [8.24, 5.921, 19.652], [8.028, 2.48, 21.854], [0.052, 9.464, 22.041], [6.8, 4.493, 19.944], [4.303, 4.528, 16.126], [1.519, 2.469, 23.432], [8.058, 7.717, 23.805], [7.715, 9.912, 19.023], [5.617, 7.724, 23.87], [7.274, 9.247, 17.127], [9.08, 0.825, 18.424], [4.724, 2.444, 18.211], [3.695, 6.34, 18.109], [4.182, 4.22, 22.339], [6.77, 2.472, 23.437], [5.298, 9.469, 22.048], [5.417, 0.701, 20.309], [7.272, 2.066, 18.082], [8.64, 0.049, 16.668], [9.462, 7.517, 20.156], [2.945, 10.434, 18.852], [8.093, 2.317, 15.332], [0.367, 7.717, 23.864], [5.272, 5.946, 19.534], [5.621, 0.72, 23.862], [9.433, 7.715, 22.337], [5.614, 4.22, 23.868], [6.151, 9.266, 20.086], [4.187, 0.722, 22.336], [2.806, 7.717, 23.807], [6.765, 5.969, 23.44], [5.303, 2.473, 22.047], [5.85, 2.66, 19.786], [5.295, 5.972, 22.053], [1.178, 10.313, 20.005], [2.776, 9.468, 21.851], [3.359, 8.493, 18.318], [0.069, 7.741, 18.458], [0.188, 3.357, 14.688], [1.518, 9.464, 23.432], [0.098, 9.911, 18.381], [8.028, 9.467, 21.852], [0.388, 3.772, 18.873], [0.364, 4.216, 23.866], [9.438, 0.716, 22.334], [6.768, 9.469, 23.434], [6.768, 7.278, 20.131], [1.912, 5.733, 15.722], [1.514, 5.964, 23.436], [5.445, 8.944, 18.202], [2.931, 1.803, 18.004], [8.756, 7.703, 17.355], [0.043, 1.012, 13.631], [9.466, 3.178, 15.915], [9.46, 9.162, 13.596], [4.241, 6.942, 14.622], [4.027, 1.289, 14.524], [5.04, 8.463, 15.086], [10.09, 2.492, 17.474], [2.219, 3.84, 17.841], [9.011, 4.673, 16.644], [2.386, 2.281, 13.55], [6.801, 5.976, 17.934], [4.933, 5.287, 14.695], [5.508, 2.51, 15.305], [4.343, 7.837, 20.165], [5.115, 2.9, 11.954], [9.419, 6.667, 14.726], [9.433, 7.448, 13.21], [4.402, 4.193, 20.198], [6.741, 1.778, 16.357], [1.587, 8.042, 17.036], [1.88, 7.643, 15.038], [0.654, 7.276, 12.559], [2.955, 5.168, 17.007]]}, "structure_after_r2SCAN": {"cell_angstrom": [10.5, 10.5, 29.0], "elements": "O Si O O Si O O O O O O O Si Si O O Si Si O O Si O O O O O O Si Si O Si Si O Si Si Si O Si O O O Si Si O O O O O Si Si O O Si Si O O O O O O Si O O O O Si O O O O Si O O O O Hf O O Hf O O O O O O O Hf O O O O O O Hf O O O O Hf O O O Hf Hf O O Hf Hf O O O O O O O O Hf O Hf O Hf Hf O Hf O Hf O Hf O Hf Hf O Hf O O Hf O Hf Hf O O Hf O Hf O O Ge O O Ce Ge O O O O O Ge O O O O Ge O Ge O Ce O Ge", "tags": "111010100010011100000100100111111011000101011111000100100001010010110010122222112211112221212122112212111122211111121222122221212111212122211211111111111111111111111111", "positions_angstrom": [[1.759, 3.552, 9.724], [1.59, 8.423, 11.644], [0.138, 1.448, 9.833], [10.174, 3.996, 5.13], [4.716, 1.704, 10.959], [6.128, 1.006, 5.608], [6.087, 1.263, 10.296], [4.032, 7.667, 8.232], [0.287, 7.834, 7.446], [8.171, 8.088, 7.796], [4.21, 0.507, 11.917], [9.475, 1.37, 5.522], [5.433, 10.312, 6.503], [3.288, 3.742, 9.366], [5.711, 8.102, 12.003], [9.66, 9.233, 9.743], [9.619, 8.668, 8.196], [2.504, 10.096, 6.764], [2.319, 4.42, 5.509], [2.261, 8.677, 5.962], [0.765, 8.012, 5.902], [6.882, 7.095, 9.82], [1.303, 0.606, 6.391], [10.314, 9.224, 5.291], [8.23, 7.122, 12.014], [5.412, 8.695, 6.185], [7.575, 3.194, 5.432], [0.873, 2.526, 13.433], [4.472, 9.259, 12.016], [3.991, 4.768, 10.426], [6.725, 6.984, 11.419], [9.37, 0.402, 9.949], [9.884, 4.053, 9.766], [4.936, 7.294, 6.928], [4.856, 4.556, 11.79], [0.414, 2.963, 10.373], [6.409, 2.52, 7.735], [6.594, 1.3, 8.796], [6.242, 6.45, 7.375], [3.884, 2.251, 9.677], [8.523, 5.543, 8.354], [10.091, 10.454, 12.639], [10.264, 0.127, 6.175], [8.171, 1.063, 9.11], [0.386, 3.085, 11.976], [4.919, 9.698, 13.66], [6.179, 5.472, 11.705], [6.646, 5.526, 14.711], [9.132, 2.937, 5.839], [0.816, 5.0, 5.763], [6.099, 10.469, 7.986], [1.986, 7.977, 10.134], [6.217, 2.586, 6.11], [9.75, 4.507, 8.228], [2.988, 8.551, 12.51], [9.269, 3.171, 7.443], [0.504, 5.069, 7.361], [4.152, 6.164, 6.051], [0.719, 6.55, 5.198], [4.251, 9.192, 10.346], [3.755, 4.588, 6.282], [4.109, 4.9, 13.177], [2.544, 9.824, 8.356], [3.454, 4.271, 7.845], [0.882, 9.865, 11.805], [7.463, 6.754, 8.368], [6.71, 8.173, 15.476], [9.01, 0.447, 11.548], [3.888, 0.28, 6.362], [4.923, 3.544, 5.783], [3.225, 8.644, 9.255], [9.679, 10.195, 7.638], [1.762, 8.548, 19.451], [2.845, 2.751, 21.699], [0.119, 2.743, 21.894], [4.249, 7.992, 22.19], [2.877, 0.994, 23.65], [8.129, 0.995, 23.651], [7.873, 6.352, 16.077], [9.889, 1.012, 20.157], [0.113, 6.239, 21.898], [8.123, 4.494, 23.665], [9.534, 4.543, 20.016], [6.173, 0.386, 15.964], [3.767, 9.072, 16.031], [1.517, 2.126, 19.253], [9.496, 4.49, 22.19], [2.873, 4.491, 23.66], [0.438, 0.988, 23.709], [0.547, 5.923, 18.317], [2.836, 6.237, 21.702], [2.908, 1.444, 15.987], [8.086, 6.237, 21.704], [8.253, 6.182, 19.538], [8.095, 2.753, 21.704], [0.119, 9.738, 21.891], [6.864, 4.74, 19.834], [4.255, 4.656, 16.018], [1.586, 2.742, 23.282], [8.126, 7.99, 23.655], [7.776, 10.155, 18.876], [5.684, 7.997, 23.719], [7.368, 9.451, 16.992], [9.164, 1.028, 18.29], [4.798, 2.663, 18.08], [3.738, 6.568, 17.952], [4.249, 4.494, 22.189], [6.838, 2.745, 23.286], [5.365, 9.742, 21.898], [5.483, 0.965, 20.16], [7.369, 2.296, 17.927], [8.742, 0.232, 16.529], [9.548, 7.74, 20.018], [3.019, 10.636, 18.689], [8.246, 2.516, 15.203], [0.434, 7.991, 23.714], [5.309, 6.194, 19.404], [5.689, 0.994, 23.712], [9.501, 7.988, 22.187], [5.682, 4.494, 23.718], [6.21, 9.534, 19.935], [4.255, 0.996, 22.186], [2.874, 7.99, 23.657], [6.833, 6.243, 23.29], [5.37, 2.746, 21.897], [5.918, 2.92, 19.651], [5.362, 6.245, 21.903], [1.256, 10.536, 19.87], [2.843, 9.741, 21.701], [3.442, 8.722, 18.188], [0.157, 7.903, 18.361], [0.346, 3.481, 14.649], [1.585, 9.738, 23.282], [0.152, 10.088, 18.277], [8.095, 9.741, 21.702], [0.508, 3.959, 18.851], [0.431, 4.489, 23.716], [9.506, 0.99, 22.184], [6.836, 9.742, 23.284], [6.826, 7.552, 19.976], [1.92, 5.957, 15.64], [1.582, 6.238, 23.286], [5.515, 9.184, 18.039], [3.029, 1.998, 17.854], [8.786, 7.838, 17.303], [0.133, 1.084, 13.634], [9.585, 3.387, 15.849], [9.474, 9.269, 13.545], [4.259, 7.074, 14.586], [4.188, 1.494, 14.379], [5.1, 8.591, 14.998], [10.194, 2.72, 17.411], [2.285, 3.997, 17.732], [9.052, 4.866, 16.555], [2.466, 2.363, 13.4], [6.761, 6.172, 17.804], [4.949, 5.409, 14.626], [5.639, 2.762, 15.167], [4.403, 8.097, 20.005], [5.09, 2.941, 11.951], [9.44, 6.799, 14.675], [9.439, 7.558, 13.16], [4.453, 4.45, 20.03], [6.872, 1.996, 16.204], [1.612, 8.298, 16.861], [1.955, 7.85, 14.945], [0.655, 7.373, 12.515], [2.956, 5.366, 16.927]]}, "run_times": ["melt and quench of 2 cells with the learned potential PET-MAD, 64 runs (168 atoms): 2,099 to 6,248 s each on 4 vCPUs (AMD EPYC, Intel Xeon).", "r²SCAN relaxation, 127 runs (168 atoms): 336 to 10,335 s each on 16 vCPUs (AMD EPYC, Intel Xeon).", "HSE06 single point, 4 runs (168 atoms): 605 to 1,280 s each on 16 vCPUs (AMD EPYC, Intel Xeon)."]}